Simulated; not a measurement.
{"formula": "MoPt12Zn3", "space_group": "P4/mmm", "property": "electric field gradients and quadrupole couplings", "method": {"name": "r²SCAN", "program": "dft", "known_error": "These runs use the DFT code's usual PAW data, as the ground state did."}, "notes": ["The gradients are for atoms at rest. Vzz is the tensor's principal value of largest size. A coupling is the size of eQVzz/h, for the isotope's tabulated quadrupole moment Q (Stone, IAEA, INDC(NDS)-0833, 2021). A site's number counts its element's sites in the structure's order.", "Spin–orbit coupling is left out, which can move the gradients at and beside Pt. In our tests it moved some heavy elements' by next to nothing, and Bi's in Bi₂Se₃ by over half.", "The gradients are those of the magnetic state, whose order, uneven filling of the orbitals or slight distortion can give a site a gradient or an asymmetry that the structure's symmetry forbids. Where it makes a site's atoms differ, the largest is given. An NQR line leaves out the hyperfine field of that order, which would split it."], "caution": "Some of these results are doubtful; see the notes after them.", "structure": {"cell": {"a": 3.905, "c": 15.615}, "sites": [["Mo", "1a", 0, 0, 0], ["Pt", "1c", 0.5, 0.5, 0], ["Pt", "1d", 0.5, 0.5, 0.5], ["Pt", "2h", 0.5, 0.5, 0.2499], ["Pt", "4i", 0, 0.5, 0.1238], ["Pt", "4i", 0, 0.5, 0.3758], ["Zn", "1b", 0, 0, 0.5], ["Zn", "2g", 0, 0, 0.2551]], "relaxed_in": "r²SCAN", "starting_structure": "a calculated one from the Alexandria database"}, "values": {"sites": {"Mo": {"Vzz_1e21_V_per_m2": 0.78, "asymmetry": 0.0, "isotope": "95Mo", "quadrupole_coupling_size_MHz": 0.415, "highest_NQR_line_MHz": 0.124}, "Pt1": {"Vzz_1e21_V_per_m2": -5.53, "asymmetry": 0.0, "Vzz_axis": "along c"}, "Pt2": {"Vzz_1e21_V_per_m2": -8.19, "asymmetry": 0.0, "Vzz_axis": "along c"}, "Pt3": {"Vzz_1e21_V_per_m2": -6.73, "asymmetry": 0.0, "Vzz_axis": "along c"}, "Pt4": {"Vzz_1e21_V_per_m2": -7.4, "asymmetry": 0.11, "Vzz_axis": "at right angles to c"}, "Pt5": {"Vzz_1e21_V_per_m2": -7.76, "asymmetry": 0.17, "Vzz_axis": "at right angles to c"}, "Zn1": {"Vzz_1e21_V_per_m2": -0.12, "asymmetry": 0.0, "isotope": "67Zn", "quadrupole_coupling_size_MHz": 0.341, "highest_NQR_line_MHz": 0.102}, "Zn2": {"Vzz_1e21_V_per_m2": 0.48, "asymmetry": 0.0, "isotope": "67Zn", "quadrupole_coupling_size_MHz": 1.4, "highest_NQR_line_MHz": 0.421}}}, "ground_state": {"method": "r²SCAN", "program": "dft", "energy_above_hull_meV_per_atom": 3, "magnetic_order": "ferromagnetic", "kind_of_order_is_decided_in_this_method": false}, "notes_on_the_results": {"notes": ["By Löwdin's projections in the DFT code, Pt2's d orbitals hold 9.03 electrons, and dxy + dx²−y² − (dxz + dyz)/2 − dz² is +0.13, with z along the axis of Vzz; Pt4's d orbitals hold 8.96 electrons, and dxy + dx²−y² − (dxz + dyz)/2 − dz² is +0.02, with z along the axis of Vzz; Pt5's d orbitals hold 9.06 electrons, and dxy + dx²−y² − (dxz + dyz)/2 − dz² is +0.12, with z along the axis of Vzz. These counts move charge from anions to cations, so they compare only between sites with like neighbours, and to about 0.03 electron. A positive imbalance makes Vzz more positive, but uneven p orbitals, which aren't counted, often outweigh it.", "The gradient at Pt1, Pt2, Pt3, Pt4 and Pt5 is what is left of large parts that cancel.", "At Mo, Zn1 and Zn2, a coarser mesh of k-points may change the gradient by up to a quarter, or by 0.04 × 10²¹ V/m² where it is small.", "We haven't compared a gradient at Pt1, Pt2, Pt3, Pt4 and Pt5 with measurement, so the known error doesn't cover it.", "The remaining notes are on the crystal's structure and ground state.", "The magnetic order is undecided, since the lowest states are too close to rank with confidence. DFT often gives a metal weak moments that the real one lacks, so this one's may not be real."]}, "run_times": {"this_property": ["r²SCAN single point with electric field gradients (16 atoms, 768 k-points, spin-polarised): 64 s on 16 vCPUs (Intel Xeon).", "r²SCAN single point with electric field gradients on a coarser k-mesh as a check (16 atoms, 392 k-points, spin-polarised): 2.6 min on 4 vCPUs (Intel Xeon).", "r²SCAN single point (16 atoms, 1,152 k-points, spin-polarised): 2.0 min on 16 vCPUs (AMD EPYC).", "Together these used 59 vCPU-minutes."]}}